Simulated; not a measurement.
{"formula": "InGa4Al", "space_group": "C2/m", "property": "optical response and colour of a metal", "method": {"name": "r²SCAN", "program": "dft", "known_error": "In our tests on 21 metals, its reflectance near 633 nm missed the measured one by 4 percentage points in the median, but by 19 to 28 in copper, TiN and AuAl₂, and in an earlier test by 38 in VN."}, "notes": ["The spectrum is that of independent particles, without local fields or spin–orbit coupling. The free electrons' damping isn't calculated, but taken as 0.1 eV. The transitions between bands are smeared by 0.1 eV, and their lifetimes, which would smooth peaks and dips, are left out.", "A reflectance is a flat surface's at normal incidence, and the colour is that of its mirror reflection in daylight. They and ε are means over polarisations. The film is free-standing and has that mean ε, and the sunlight is AM1.5G. The sphere is far smaller than the wavelength, and a value for a range is a mean over photon energy. The dip is the lowest clear local minimum from 390 to 750 nm, and its place is only rough.", "The lowest plasmon is taken as the first energy at which ε₁ rises through zero with an ε₂ under 2, or under 5 if that zero is sharp. The strongest peak of energy loss can lie far higher. Over 8 eV ε₁ often grazes zero, so the plasmon can be many eV wide, and another zero could have counted. Its energy hasn't been tested against measurement."], "caution": "The crystal's structure or ground state is in some doubt; see the notes after the results.", "structure": {"cell": {"a": 12.581, "b": 9.331, "c": 4.261, "beta": 96.8}, "sites": [["In", "4i", 0.1206, 0, -0.0424], ["Ga", "4g", 0, 0.2619, 0], ["Ga", "4i", 0.2609, 0, 0.4974], ["Ga", "8j", 0.1325, 0.2554, 0.5231], ["Al", "4i", 0.385, 0, 0.03]], "relaxed_in": "r²SCAN", "starting_structure": "a calculated one from the Alexandria database"}, "values": {"unscreened_plasma_energy_of_free_electrons_eV": 7.18, "least_unscreened_plasma_energy_over_polarisations_eV": 5.87, "polarisation_of_plasmon_and_onset": "in the direction in which the crystal conducts best", "lowest_plasmon_eV": 13.16, "interband_onset_eV": null, "reflectance_percent": {"450 nm": 76, "550 nm": 76, "633 nm": 77, "650 nm": 77}, "permittivity_at_633_nm": {"ε1": -27, "ε2": 29}, "dip_in_reflectance": {"wavelength_nm": 410, "reflectance_percent": 74}, "interband_ε2": {"0.5 eV": 137, "0.75 eV": 89, "1 eV": 55, "1.25 eV": 38, "1.5 eV": 34, "2 eV": 26, "3 eV": 14, "5 eV": 2.7}, "plasmonic_quality_−ε1/ε2_at_633_nm": 0.95, "colour_CIELAB": {"L*": 90, "a*": 0, "b*": 1, "C*": 1}, "sunlight_absorbed_by_an_opaque_piece_percent": 21, "daylight_through_a_10_nm_film_percent": 13, "width_of_hyperbolic_range_eV": 0.0, "absorption_of_a_small_sphere_in_water_um2_per_um3": {"400 to 700 nm": 7.4, "700 to 1350 nm": 2.4}, "mean_interband_ε2_from_800_to_2500_nm": 64}, "ground_state": {"method": "r²SCAN", "program": "dft", "energy_above_hull_meV_per_atom": 80, "magnetic_order": "none"}, "notes_on_the_results": {"notes": ["The free electrons' plasma energy is 7.18 eV (7.8 at 36° from a, 7.7 along b and 5.9 at 42° from c). The plasmon is given for light polarised in the direction in which the crystal conducts best. With the transitions between bands, the lowest plasmon lies at 13.16 eV, where that polarisation's ε₁ rises through zero and ε₂, with the free electrons' part, is 0.09.", "For light polarised in the direction in which the crystal conducts best, the ε₂ of the transitions between bands is already over 1 at 0.3 eV, the lowest energy that is looked at, so no onset is given. A clear window, in which it stays under 1 just above the plasmon, is looked for only where the plasmon lies under 5 eV.", "At 633 nm, by axis, ε is −37 + 26i along b, −36 + 30i at 33° from a and −8.0 + 30i at 40° from c. Depending on the polarisation, the reflectance runs from 65 to 84%, a contrast of 19 points.", "The absorption of a small sphere of it in water has no strong, clear peak between 0.5 and 5 eV, but rises to 55 μm² per μm³ by 5 eV. The sphere's plasmon needs ε₁ near −3.5 and a small ε₂.", "The remaining notes are on the crystal's structure and ground state.", "The crystal's relaxation moved far from the starting structure."]}, "run_times": {"this_property": ["r²SCAN single point with independent-particle optics (12 atoms, 250 k-points, 141 bands, k·p interpolation between the k-points): 43 s on 16 vCPUs (AMD EPYC)."]}}